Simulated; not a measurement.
{"formula": "Ca3MgAg4", "space_group": "P4/mmm", "property": "electric field gradients and quadrupole couplings", "method": {"name": "r²SCAN", "program": "dft", "known_error": "In our tests on 74 crystals, 83 quadrupole couplings of various elements lay typically 10% from the measured ones, and within 25% four times in five, though small ones can be far off."}, "notes": ["The gradients are for atoms at rest. Vzz is the tensor's principal value of largest size. A coupling is the size of eQVzz/h, for the isotope's tabulated quadrupole moment Q (Stone, IAEA, INDC(NDS)-0833, 2021). A site's number counts its element's sites in the structure's order."], "caution": "Some of these results are doubtful; see the notes after them.", "values": {"sites": {"Ca1": {"Vzz_1e21_V_per_m2": 0.07, "asymmetry": 0.0, "isotope": "43Ca", "quadrupole_coupling_size_MHz": 0.068, "highest_NQR_line_MHz": 0.014}, "Ca2": {"Vzz_1e21_V_per_m2": 1.35, "asymmetry": 0.0, "isotope": "43Ca", "quadrupole_coupling_size_MHz": 1.33, "highest_NQR_line_MHz": 0.286}, "Ca3": {"Vzz_1e21_V_per_m2": -0.65, "asymmetry": 0.0, "isotope": "43Ca", "quadrupole_coupling_size_MHz": 0.644, "highest_NQR_line_MHz": 0.138}, "Mg": {"Vzz_1e21_V_per_m2": 0.41, "asymmetry": 0.0, "Vzz_axis": "along c", "isotope": "25Mg", "quadrupole_coupling_size_MHz": 1.99, "highest_NQR_line_MHz": 0.598}, "Ag": {"Vzz_1e21_V_per_m2": 4.23, "asymmetry": 0.71}}}, "structure": {"cell": {"a": 5.108, "c": 7.161}, "sites": [["Ca", "1a", 0, 0, 0], ["Ca", "1b", 0, 0, 0.5], ["Ca", "1c", 0.5, 0.5, 0], ["Mg", "1d", 0.5, 0.5, 0.5], ["Ag", "4i", 0, 0.5, 0.2703]], "relaxed_in": "r²SCAN", "starting_structure": "a calculated one from the Alexandria database"}, "ground_state": {"method": "r²SCAN", "program": "dft", "energy_above_hull_meV_per_atom": 44, "magnetic_order": "none"}, "notes_on_the_results": {"notes": ["At Mg, a coarser mesh of k-points changes the gradient by 7%.", "At Ca1, Ca2, Ca3 and Ag, a coarser mesh of k-points may change the gradient by up to a quarter, or by 0.04 × 10²¹ V/m² where it is small."]}, "run_times": {"this_property": ["r²SCAN single point with electric field gradients (8 atoms, 2,048 k-points): 14 s on 16 vCPUs (AMD EPYC).", "r²SCAN single point with electric field gradients (8 atoms, 972 k-points): 22 s on 4 vCPUs (AMD EPYC).", "Together these used 5.2 vCPU-minutes."]}}